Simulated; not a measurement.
{"formula": "Ta2Se3", "space_group": "P2_1/m", "property": "dilute substitutional solute", "of": {"solute": "Ga"}, "method": {"name": "r²SCAN supercell, relaxed in a fixed cell and corrected for its strain", "program": "dft", "known_error": "In pure non-magnetic metals, plain r²SCAN missed 22 measured heats of solution by 0.13 eV on average and up to 0.5, 32 changes of volume by 0.6 Å³ and up to 3.8, with transition metals' the worst, and 18 bindings with a vacancy by 0.07 eV and up to 0.2, and all three heats at saturation were 0.3 to 0.7 eV too high; no compound was checked."}, "notes": ["One atom of Ga took the place of one of Se or Ta in a supercell of 60 atoms that repeats every 10.0 Å, and the atoms were relaxed in the fixed cell. Each of five unlike sites was calculated.", "An element's sites are numbered in the order in which the structure lists them.", "The values leave out spin–orbit coupling.", "The remaining notes are on the crystal's structure and ground state.", "A real form can lie above another if it is made at high pressure or temperature. DFT can also misrank two forms, as r²SCAN puts rutile above anatase, and hcp Co above bcc."], "caution": "The crystal's structure or ground state is in some doubt; see the notes after the results.", "values": {"heat_of_solution_from_its_element_eV": null, "heat_of_solution_at_saturation_eV": null, "change_of_volume_Å3_per_solute_atom": null}, "structure": {"cell": {"a": 6.608, "b": 3.427, "c": 9.282, "beta": 104.54}, "sites": [["Ta", "2e", 0.1141, 0.25, 0.1331], ["Ta", "2e", 0.3245, 0.25, 0.5008], ["Se", "2e", 0.5251, 0.25, 0.2953], ["Se", "2e", 0.729, 0.25, 0.0125], ["Se", "2e", 0.9666, 0.25, 0.6579]], "relaxed_in": "r²SCAN", "starting_structure": "a calculated one from the Materials Project"}, "ground_state": {"method": "r²SCAN", "program": "dft", "energy_above_hull_meV_per_atom": 19, "magnetic_order": "none"}, "notes_on_the_results": {"notes": ["With the Ga on Ta1 or Se3, a check fails. The crystal itself has a lower form, into which the defect lets it relax. With the atom put back, the supercell of 60 atoms relaxes to 5 meV per atom under the crystal, or 0.28 eV in all. There Ta has moved furthest, by 0.26 Å, and to within 0.1 Å the space group is P2_1/c. In a metal, so small a gain may come from the sampling of k-points. With the Ga on Ta2, a check fails. The crystal itself has a lower form, into which the defect lets it relax. With the atom put back, the supercell of 60 atoms relaxes to 5 meV per atom under the crystal, or 0.28 eV in all. There Ta has moved furthest, by 0.25 Å, and to within 0.1 Å the space group is P2_1/m. In a metal, so small a gain may come from the sampling of k-points. So the numbers below are only as calculated, and none counts as a value.", "Its heat of solution on Se1 is 1.06 eV, counted from α-Ga (space group Cmce). That is for the growth of the host that favours the solute most, with a chemical potential, counted from the element at 0 K, of −1.32 eV for Se, in equilibrium with solid Ta₇Se₁₂ (structure by analogy) and solid Ta₃Se₄ (structure by analogy). The heat would be 1.10 eV on Ta1, 1.43 eV on Ta2, 1.49 eV on Se3 and 1.56 eV on Se2, in the growth that favours each. At saturation the heat on Se1 is 1.87 eV, with chemical potentials, counted from the elements at 0 K, of −0.81 eV for Ga and −1.32 eV for Se, in equilibrium with solid Ta₇Se₁₂ (structure by analogy), solid Ta₃Se₄ (structure by analogy) and solid Ga₂Ta₁₁Se₈ (structure by analogy). That heat depends on how stable solid Ta₇Se₁₂, solid Ta₃Se₄ and solid Ga₂Ta₁₁Se₈ really are, for which only a predicted structure was used. The higher the heat at saturation, the less dissolves.", "With the Ga on Se1, relaxing moves the nearest atoms: 4 Ta by between 0.16 Å inwards and 0.08 Å outwards. The Ga ends 0.29 Å off the site, and as nearest neighbours has 4 Ta at 2.65 to 2.72 Å and 3 Se at 2.82 to 3.13 Å. By the cell's stress and the host's bulk modulus, each atom of Ga would shrink the crystal by 4.0 Å³, or 20% of a mean atom's volume. The solute is set against the supercell relaxed without it, which lies 0.15 eV under the undistorted crystal. This state has no moments, and no run started with one on the solute.", "On Se2 the Ga would change the volume by −4.5 Å³, and has 3 Ta at 2.65 to 2.69 Å and 3 Se at 2.88 to 3.11 Å.", "No site between the atoms was calculated. Each cell was relaxed again after the Ga had been pushed 0.3 Å off its place, so that no symmetry could hold it. That lowered the cell's energy by 0.12 eV for the lone Ga on Ta1 and 0.16 eV for the lone Ga on Se3, and the results above are for those forms. That relaxation also gained 0.04 eV for the lone Ga on Se1 and 0.08 eV for the lone Ga on Se2, but a later run or check failed there, so the results above leave that out. A lower form may still have been missed. Zero-point motion and the entropy of vibrations are left out.", "The remaining notes are on the crystal's structure and ground state.", "Another structure of this formula, one built by analogy with a form of Nb₂Te₃, in space group C2/m, lies 6 meV per atom below the crystal."]}, "run_times": {"this_property": ["Choice of a supercell: 3 s on 16 vCPUs (AMD EPYC).", "r²SCAN single point (10 atoms, 720 k-points): 18 s on 16 vCPUs (AMD EPYC).", "r²SCAN single point, 29 runs: from 15 s (10 atoms, 720 k-points) to 5.3 min (60 atoms, 120 k-points) on 16 vCPUs (AMD EPYC), summing to 93 min.", "r²SCAN relaxation in a fixed cell, 19 runs (60 atoms, 18 k-points): from 53 s (7 steps) to 4.1 min (10 steps) on 16 vCPUs (AMD EPYC), summing to 40 min.", "Together these used 36 vCPU-hours.", "Its runs, timed or not, include those on the perfect crystal, but not any shared ones behind its elements' energies and its competing phases."]}}